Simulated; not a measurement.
{"fragment": "CCHCHCC", "formula": "C5H2", "face": "RuAl(100)", "about": "Part of a network of reactions for the thermal atomic layer deposition of RuAl on itself. The slab was cut from the crystal at rev-vdW-DF2's lattice (a = 2.993 Å), and is 8.8 Å thick, with its lowest 57% of atoms held and Al outermost. In rev-vdW-DF2 it had the lowest surface energy of 8 endings of 5 low-index faces that aren't polar, each in its smallest cell, at chemical potentials midway between those of the film's equilibria with its two neighbouring solids. In rev-vdW-DF2's tests of this slab with Cl, CO and an adatom, a finer k-mesh than the energies' moved an energy of adsorption by up to 0.02 eV (0.9%), a wider cell (where the site was the same) by 0.02 eV (0.9%), and more held layers by 0.02 eV (1.2%), where the percentages are of those energies' mean size.", "method": "Plane-wave PAW DFT. rev-vdW-DF2 made the structures and vibrations, from starts that learned potentials proposed, and r²SCAN+rVV10, optB88-vdW and RPBE are single points on those structures. optB88-vdW is close kin to rev-vdW-DF2, so their agreement shows little, and RPBE has no dispersion, so it binds large fragments too weakly. A star marks what is adsorbed. Each fragment is alone in its cell on a clean face, where a film that grows is crowded and rough. Energies are electronic, with no zero-point energy unless they say so. The slab is Al48Ru36, with its lowest 48 atoms held, in a cell of 1.07 nm² by 25 Å, with a dipole correction. Its k-mesh is 2×2 shifted for structures and 3×3 for energies, which are extrapolated from a Gaussian smearing of 0.2 eV. Each energy had a search for lower electronic states. rev-vdW-DF2's also tested for a magnet, and the other methods have spin only where it found one. Free molecules and solids were relaxed in rev-vdW-DF2 too, in cells and meshes of their own, and each method has one cutoff for them and the slab. Atoms count as bonded within 1.22 times the sum of their covalent radii plus 0.1 Å, and hollows of different stacking aren't told apart. Wavenumbers are with the slab held still, so by the reduced mass the stretch of a bond to one of its atoms is too low, by up to about half where that atom is much the lighter.", "search": "The learned potential PET-MAD relaxed 112 starts, which were made by docking it at random sites. It then tried 96 changes to the lowest. Another learned potential relaxed 144 more starts. DFT relaxed 4 of the proposed structures.", "known_errors": ["Against 9 binding energies of H, O and small molecules on Ru, Rh and Ir, derived from measurements, the mean absolute error was 0.33 eV (29% of the mean size) in rev-vdW-DF2, 0.49 (43%) in r²SCAN+rVV10, 0.33 (29%) in optB88-vdW and 0.29 (25%) in RPBE. In rev-vdW-DF2, all of them were too strong. RPBE's error is mostly that of NH₃ and two alkanes, which it binds too weakly or not at all. In rev-vdW-DF2, 7 differences between them of over 0.2 eV (0.61 on average) were 25% off, and 100% had the right sign. So rev-vdW-DF2 missed our pass mark (0.2 eV and 25%, with differences under 50% off and 85% right in sign). Trends between faces are barely tested. No measured case had a halogen, a precursor or a large ligand, or was on Mo or a compound.", "A random 75 early fragments were searched again, about three times as hard and from another seed. In rev-vdW-DF2 that found a state over 0.1 eV lower (3% of a mean formation energy) in 6 of them, by at most 0.8 eV. The larger ones among them had had about 50 to 65 starts on PET-MAD, where later ones have 112."], "first_starts_that_became_something_else_on_PET-MAD": {"cyclo[CCCCHCH]*": 4, "cyclo[CCH(CC)CH]*": 3, "cyclo[C(C)CCHCH]*": 1, "CCCHCC* + H*": 1}, "formation_energy_eV": {"reaction": "5 CH4(g) → CCHCHCC* + 9 H2(g)", "rev-vdW-DF2": 7.57, "r²SCAN+rVV10": 8.63, "optB88-vdW": 7.45, "RPBE": 9.01, "range": "1.56 eV, 19% of their mean size (1.18 eV without RPBE)", "signs": "agree"}, "in_rev-vdW-DF2": {"bonded": "C to 2 Al and 1 Ru (×2); C to 2 Al; C to 1 Al", "bonds_to_the_slab_Å": {"C1–Al(s)": [1.98, 1.98], "C1–Ru(s)": [2.43], "C2–Al(s)": [2.01, 2.36], "C3–Al(s)": [2.11], "C7–Al(s)": [1.94, 2.08], "C7–Ru(s)": [2.36]}, "own_bonds_Å": {"C1–C2": 1.4, "C2–C3": 1.48, "C3–H4": 1.1, "C3–C5": 1.43, "C5–H6": 1.1, "C5–C7": 1.4}, "bader_charge_e": -3.92, "bader_charges_e": {"C1": -1.34, "C2": -0.7, "C3": -0.44, "H4": 0.02, "C5": -0.05, "H6": 0.03, "C7": -1.44}, "work_function_eV": {"clean": 3.36, "with_it": 3.86}, "d_band_centre_of_the_bonded_atoms_when_clean_eV": -1.24, "largest_move_of_a_slab_atom_Å": 0.2, "poses_and_their_eV_above_it_on_the_structures_mesh": [["C to 2 Al and 1 Ru (×2); C to 2 Al; C to 1 Al", 0.0], ["C to 3 Al and 1 Ru (×2); C to 1 Al (×2)", 0.31], ["C to 2 Al and 1 Ru; C to 2 Al; C to 1 Al; C to 3 Al and 1 Ru", 0.36], ["C to 2 Al; C to 1 Al; C to 2 Al and 1 Ru", 0.52]], "structure_Å": "C1 0.00 0.00 1.10; C2 1.22 -0.63 1.36; C3 1.38 -1.93 2.05; H4 0.66 -2.17 2.84; C5 2.71 -2.44 2.11; H6 3.06 -2.92 3.04; C7 3.58 -2.32 1.03; Ru(s) 0.57 -0.43 -1.22; Al(s) 0.12 1.71 0.11; Al(s) -1.54 -0.83 0.18; Al(s) 0.97 -2.61 0.10; Al(s) 2.73 -0.02 0.18; Ru(s) 3.07 -2.09 -1.27; Al(s) 5.20 -1.74 0.12; Al(s) 3.54 -4.15 0.05"}, "run_times": ["a search for a fragment's poses with the learned potential PET-MAD (91 atoms): 795 s on 16 vCPUs (AMD EPYC).", "relaxations with a learned potential, and not DFT (91 atoms): 18 s on one shared H100.", "rev-vdW-DF2 relaxation of a slab, 5 runs (84 to 91 atoms): 28 to 117 s each on 16 vCPUs (AMD EPYC, Intel Xeon).", "rev-vdW-DF2 single point on a slab, with a search for lower electronic states, 3 runs (84 to 91 atoms): 19 to 338 s each on 16 vCPUs (AMD EPYC).", "r²SCAN+rVV10 single point on a slab, with a search for lower electronic states, 2 runs (84 to 91 atoms): 89 to 176 s each on 16 vCPUs (AMD EPYC, Intel Xeon).", "optB88-vdW single point on a slab, with a search for lower electronic states, 2 runs (84 to 91 atoms): 39 to 42 s each on 16 vCPUs (AMD EPYC).", "RPBE single point on a slab, with a search for lower electronic states, 2 runs (84 to 91 atoms): 21 to 52 s each on 16 vCPUs (AMD EPYC).", "rev-vdW-DF2 force constants of an adsorbate by finite differences in the DFT code, 2 runs (91 atoms): 265 to 489 s each on 16 vCPUs (AMD EPYC)."]}